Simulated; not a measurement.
{"formula": "Ba2GeO4", "space_group": "P2_1/c", "property": "point defect", "of": {"defect": "C on O's site", "site": ["O", "4e", 0.231, 0.1826, 0.9269]}, "method": {"name": "r²SCAN supercell at one k-point, searched from several starting structures in PBEsol, corrected for its size, and set against HSE06's band edges", "program": "VASP 6.6.1, with our DFT code for the band edges and the permittivity, and pydefect 0.10.1 for the correction", "known_error": "Twenty-four acceptors' levels were 0.26 eV from measured ones on average, and mostly too deep; formation energies were 0.5 eV off for Schottky and Frenkel pairs, nearly all in halides, and a like calculation of neutral oxygen vacancies was 0.8 eV off."}, "notes": ["The remaining notes are on the crystal's structure and ground state.", "The gap in r²SCAN is typically 20 to 30% too narrow, by our tests."], "caution": "Some of these results are doubtful; see the notes after them.", "values": {"stable_charges": null, "transition_levels": null, "formation_energy_with_fermi_level_at_valence_band_top_eV": null, "formation_energy_with_fermi_level_in_mid_gap_eV": null}, "structure": {"cell": {"a": 6.01, "b": 7.61, "c": 11.832, "beta": 118.13}, "sites": [["Ba", "4e", 0.0355, -0.0012, 0.3028], ["Ba", "4e", 0.3192, 0.658, 0.5793], ["Ge", "4e", 0.336, 0.2209, 0.5805], ["O", "4e", 0.1459, 0.1805, 0.1399], ["O", "4e", 0.231, 0.1826, 0.9269], ["O", "4e", 0.299, 0.5074, 0.073], ["O", "4e", 0.3457, 0.7222, 0.3249]], "relaxed_in": "r²SCAN", "starting_structure": "a calculated one from the Alexandria database"}, "ground_state": {"method": "r²SCAN", "program": "our DFT code", "energy_above_hull_meV_per_atom": 0, "magnetic_order": "none"}, "notes_on_the_results": {"notes": ["Charges from +4 to −2 were calculated, in a supercell of 56 atoms whose images lie 9.7 Å apart. There, at one mean-value k-point, away from Γ, VASP relaxed 25 defect structures with PBEsol, and then, with r²SCAN, the best at each charge that the defect held. A relaxation stops, often at its first step in the second functional, once it is predicted to gain under 4 meV more in the first or 8 meV in the second, and that gain is counted. One that runs out of steps may have up to 50 meV left. The size correction (after Kumagai and Oba) uses a static permittivity of 13 to 21 by axis. Of three sites it is on the one that is lowest at a charge of −2, by 0.02 and 0.15 eV in PBEsol. Its other charges were started only there, and on another site its levels may differ. Of the four sites that O has, only three were calculated.", "The band edges are HSE06's, by our DFT code, 5.8 eV apart. Aligned by the mean electrostatic potential, HSE06's valence-band top lies 0.78 eV below r²SCAN's, and its conduction-band bottom 0.21 eV above r²SCAN's, whose gap is 4.83 eV with the supercell's settings. Unless it is said below, a deep level stays put while those edges move, so its depth changes by that edge's shift.", "The defect's levels aren't settled, since at a charge of +4 the whole cell rearranged. Started from the same rearrangement, the perfect supercell gains nothing that matters in PBEsol, so the rearrangement is the defect's own, and reaches too far for this cell.", "The study goes on without counting those runs of the defect, so none of the numbers below is settled. As the Fermi level rises through the gap, the defect's charge goes from +4 to +2, then +1, then −1, then −2. (+4/+2) lies 1.80 eV above the valence-band top and 4.03 eV below the conduction-band bottom. It takes more than one electron at once, but there the charge +3 lies 0.02 eV higher, so near that a negative U isn't shown. (+2/+1) lies 2.80 eV above the valence-band top and 3.03 eV below the conduction-band bottom. (+1/−1) lies 3.13 eV above the valence-band top and 2.70 eV below the conduction-band bottom. It takes more than one electron at once (negative U), and there the charge 0 lies 0.55 eV higher. (−1/−2) lies 4.34 eV above the valence-band top and 1.48 eV below the conduction-band bottom.", "At a charge of −2, it has 1 Ge at 1.85 Å and 2 Ba at 2.68 to 2.73 Å, where O had 1 Ge at 1.78 Å and 2 Ba at 2.75 to 2.78 Å. At a charge of −1, with one unpaired electron and 71% of the atoms' spin on one C, it has 1 Ge at 1.89 Å and 1 Ba at 2.74 Å, where O had 1 Ge at 1.78 Å and 1 Ba at 2.78 Å. At a charge of +1, with one unpaired electron and 80% of the atoms' spin on one C and one O, it has 1 O at 1.34 Å, where O had 1 Ge at 1.78 Å (of which 1 Ge is now 2.04 Å away), and lies 1.0 Å off the site, and one O atom has moved 1.0 Å towards the defect's site. At a charge of +2, it has 1 O at 1.22 Å, where O had 1 Ge at 1.78 Å (of which 1 Ge is now 2.15 Å away), and lies 1.2 Å off the site, and one Ge atom has moved 1.0 Å off its site. At a charge of +4, it has 1 O at 1.16 Å, where O had 1 Ge at 1.78 Å (of which 1 Ge is now 2.72 Å away), and lies 1.4 Å off the site, and one Ge atom has moved 1.8 Å off its site.", "Formation energy, not settled: 4.24 eV with the Fermi level in mid-gap (−5.07 eV at the valence-band top and 0.27 eV at the conduction-band bottom), under the conditions of growth that favour the defect most, with chemical potentials, counted from the elements at 0 K, of 0.00 eV for C and −3.86 eV for O, in equilibrium with elemental C, solid Ba₃GeO₅ from the Materials Project and solid BaGe₂ from the Materials Project. Where the energy is below zero, the defect would form until it had moved the Fermi level.", "At a charge of +2 the defect can capture an electron from the conduction-band bottom, which frees 3.03 eV. Its luminescence isn't settled, since its levels aren't, so these numbers are only for information. The atoms then move, by 5.2 amu^½ Å in mass-weighted distance, and give 1.44 eV to phonons, so the emission peaks at 1.58 eV. Of that relaxation, 0.47 eV is the correction for the cell's size, mostly for the ions' polarisation beyond it. The motion and its forces are only those within the cell. By the forces that set off that motion, the phonons' mean energy is 93 meV, and so the Huang–Rhys factor is 16. That makes the band 0.86 eV wide at half its height in the cold, and 0.89 eV at 300 K. The two states' parabolas cross 0.43 eV up, which is the classical barrier to capture without light. Any error in HSE06's gap passes into these energies.", "At a charge of +4 at least one starting structure didn't settle, or rearranged the whole cell, and is left out.", "These further numbers aren't settled. Another state at a charge of +4 isn't counted, since the whole cell rearranged. If it is counted, then by r²SCAN's own states, at +4, +3, +2, +1, 0, −1 and −2, (+4/+2) lies 2.27 eV above the valence-band top.", "No charge more positive than +4 was calculated, though it may reach one, so a level may be missing, and the formation energy too high. Only the nearest neighbours are listed, so longer bonds may be left out."]}, "run_times": {"this_property": ["Our DFT code, r²SCAN single point (28 atoms, 24 k-points): 15 s on 4 vCPUs (AMD EPYC).", "Our DFT code, HSE06 single point with band energies (28 atoms, 12 k-points, bands at 1 k-point): 2.2 min on 16 vCPUs (AMD EPYC).", "Our DFT code, r²SCAN single point with band energies (28 atoms, 40 k-points, bands at 4 k-points): 11 s on 16 vCPUs (AMD EPYC).", "Our DFT code, r²SCAN DFPT Γ-point phonons, permittivity and Born charges with their ground state (28 atoms, 24 k-points, further k-points of its own for the field's response): 2.0 min on 16 vCPUs (AMD EPYC).", "pydefect, finite-size charge corrections, 31 runs: 1 to 3 s each on 4 vCPUs, summing to 64 s.", "Its runs, timed or not, include those on the perfect crystal, and any on an element, but not those behind its hull of competing phases."]}}